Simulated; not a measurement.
{"formula": "Al5O6(BO3)", "space_group": "Cmc2_1", "property": "pair of antisites", "of": {"defect": "Al and B on each other's sites", "charge": 0}, "method": {"name": "r²SCAN supercell, relaxed in a fixed cell", "program": "dft", "known_error": "It wasn't checked against measurement; in our tests larger cells changed it by up to 0.52 eV, and may change it by more where the two atoms aren't neighbours or leave their sites."}, "notes": ["Two nearby atoms of unlike elements, from among Al and B, were exchanged in a supercell of 120 atoms that repeats every 11.1 Å, and all atoms were relaxed in the fixed cell.", "Only the neutral defect was calculated, though in a crystal with a gap a charged one may cost less.", "An element's sites are numbered in the order in which the structure lists them.", "The remaining notes are on the crystal's structure and ground state.", "The gap in r²SCAN is typically 20 to 30% too narrow, by our tests."], "structure": {"cell": {"a": 5.678, "b": 14.997, "c": 7.698}, "sites": [["Al", "4a", 0, 0.0563, 0.0001], ["Al", "4a", 0, 0.2031, 0.3508], ["Al", "4a", 0, 0.2444, 0], ["Al", "8b", 0.248, 0.116, 0.6844], ["B", "4a", 0, 0.4847, 0.4623], ["O", "4a", 0, 0.0456, 0.6115], ["O", "4a", 0, 0.1478, 0.1473], ["O", "4a", 0, 0.1695, 0.8161], ["O", "4a", 0, 0.3088, 0.2489], ["O", "4a", 0, 0.4536, 0.0911], ["O", "8b", 0.2104, 0.4523, 0.398], ["O", "8b", 0.2428, 0.1903, 0.4843]], "relaxed_in": "r²SCAN", "starting_structure": "a calculated one from the Materials Project"}, "values": {"energy_to_exchange_two_nearby_atoms_eV": 2.83}, "ground_state": {"method": "r²SCAN", "program": "dft", "energy_above_hull_meV_per_atom": 0, "magnetic_order": "none"}, "notes_on_the_results": {"notes": ["The cheapest pair is Al1–B (2.92 Å), whose exchange takes 2.83 eV.", "The mean distance to the atoms that were nearest to each site goes from 1.80 to 1.53 Å with B on Al1's site (4 O, which end at 1.43 to 1.66 Å) and from 1.37 to 1.73 Å with Al on B's site (3 O). The distances that shorten by 0.4 Å or more, to under 3.6 Å, are 1 Al–O from 2.90 to 1.95 Å, 1 Al–B from 3.88 to 3.22 Å, 1 Al–O from 3.62 to 3.20 Å, 2 O–O from 2.94 to 2.46 Å, 1 O–O from 3.29 to 2.59 Å and 1 O–O from 4.09 to 3.54 Å. One O atom moves by 0.6 Å.", "The crystal's gap in r²SCAN is 5.63 eV, and the swap leaves no level deep in it, and no free electrons or holes. Its filled levels lie up to about 0.2 eV above the valence band.", "A learned potential (PET-OMat) gave DFT its first guesses, and found no other low minimum by pushing the atoms around this pair, leaving aside any in which it goes back. Also relaxed: Al3–B (4.47 Å), 0.02 eV higher; Al2–B (4.42 Å), 0.04 eV higher; Al3–B (4.07 Å), 0.05 eV higher; Al2–B (4.31 Å), 0.18 eV higher. A further pair was relaxed only with that potential, which puts Al4–B (2.97 Å) higher, though it can misrank them."]}, "run_times": {"this_property": ["The learned potential PET-OMat, relaxations of a supercell with an antisite pair (120 atoms, 6 defect positions): 2.8 min on 16 vCPUs (AMD EPYC).", "r²SCAN relaxation in a fixed cell, 6 runs (120 atoms, 9 k-points): from 41 s (5 steps) to 50 s (8 steps) on 16 vCPUs (AMD EPYC), summing to 4.4 min.", "r²SCAN single point, 14 runs (120 atoms): from 31 s (12 k-points) to 55 s (9 k-points, spin-polarised) on 16 vCPUs (AMD EPYC), summing to 10 min.", "r²SCAN single point, 2 runs (30 atoms): 21 s (36 k-points) and 25 s (48 k-points) on 4 vCPUs (AMD EPYC).", "Together these used 4.8 vCPU-hours.", "Its runs, timed or not, include those on the perfect crystal."]}}